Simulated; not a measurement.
{"formula": "C4H12N14O2", "space_group": "P2_1/c", "property": "effective masses", "method": {"name": "r²SCAN+rVV10 without spin–orbit coupling or phonons, as the bare bands' conductivity masses, averaged over each edge's carriers at 300 K", "program": "The DFT code and BoltzTraP2 26.3.1"}, "notes": ["A carrier's mass is the harmonic mean over directions.", "The distance to the next band is the least at one k-point, among the states within 0.1 eV of the edge.", "A density-of-states mass gives the effective density of states at 300 K, and can lie under the conductivity mass where a band isn't parabolic.", "Values are capped at 50 mₑ. A heavier mass is only rough, and the interpolation's noise can make it far too light.", "Coordinates of k are in the reciprocal axes of the conventional cell.", "The remaining notes are on the crystal's structure and ground state.", "In a crystal of molecules, the gap in r²SCAN+rVV10 was typically 35 to 45% narrower than by G₀W₀ in our tests."], "caution": "Some of these results are doubtful; see the notes after them.", "values": {"electron_mass_mₑ": 19, "electron_masses_by_direction_mₑ": {"at 3° from a": 8.6, "at 3° from the normal to the ab plane": 46, "along b": "over 50"}, "electron_density_of_states_mass_mₑ": 12, "effective_density_of_conduction_states_at_300_K_per_cm3": 9.9e+20, "conduction_bottom_at": "near k = (0.49, 0, −0.37)", "distance_to_the_next_conduction_band_eV": 0.0, "hole_mass_mₑ": 27, "hole_masses_by_direction_mₑ": {"along a": 10, "normal to the ab plane": "over 50", "along b": "over 50"}, "hole_density_of_states_mass_mₑ": 15, "effective_density_of_valence_states_at_300_K_per_cm3": 1.5e+21, "valence_top_at": "zone-boundary point k = (0, 0.5, 0.5)", "distance_to_the_next_valence_band_eV": 0.0}, "structure": {"cell": {"a": 3.471, "b": 17.162, "c": 9.432, "beta": 98.93}, "sites": [["C", "4e", 0.0154, 0.0234, 0.4385], ["C", "4e", 0.4707, 0.168, 0.9202], ["H", "4e", 0.2226, 0.1709, 0.7111], ["H", "4e", 0.2335, 0.26, 0.803], ["H", "4e", 0.294, 0.6837, 0.3726], ["H", "4e", 0.2824, 0.5695, 0.4928], ["H", "4e", 0.4754, 0.7312, 0.963], ["H", "4e", 0.4402, 0.0593, 0.8326], ["O", "4e", 0.3804, 0.1306, 0.5514], ["N", "4e", 0.0288, 0.5679, 0.2748], ["N", "4e", 0.162, 0.121, 0.3085], ["N", "4e", 0.1236, 0.5077, 0.1988], ["N", "4e", 0.1941, 0.0939, 0.4433], ["N", "4e", 0.262, 0.2011, 0.8055], ["N", "4e", 0.3984, 0.7113, 0.4649], ["N", "4e", 0.4529, 0.5923, 0.5799]], "relaxed_in": "r²SCAN+rVV10", "starting_structure": "a measured one from the Crystallography Open Database"}, "ground_state": {"method": "r²SCAN+rVV10", "program": "dft", "energy_above_hull_meV_per_atom": 236, "magnetic_order": "none"}, "notes_on_the_results": {"notes": ["Electrons, whose edge lies at a point near k = (0.49, 0, −0.37): 8.56 mₑ at 3° from a, 45.8 at 3° from the normal to the ab plane and 57 along b, with a harmonic mean of 19.2. Their density-of-states mass, with all bands and valleys, is 11.6 mₑ. At the edge's own wavevector, the next band lies 0.02 eV higher. Among the states within 0.1 eV of the edge, that vertical distance falls to zero.", "Holes, whose edge lies at the zone-boundary point k = (0, 0.5, 0.5): 10.4 mₑ along a, 84 normal to the ab plane and 610 along b, with a harmonic mean of 27.4. Their density-of-states mass, with all bands and valleys, is 15.2 mₑ. Two bands meet at the edge.", "The remaining notes are on the crystal's structure and ground state.", "Its volume ends 5% smaller than in the measured structure from which it began. The calculation leaves out thermal and zero-point expansion."], "on_the_method": {"known_error": "We have no test on crystals of molecules or on bands as narrow as its electrons' and holes', whose masses depend strongly on the functional, and whose real carriers often hop as small polarons."}}, "run_times": {"this_property": ["r²SCAN+rVV10 single point with band energies, 5 runs (64 atoms, 20 k-points): from 19 s (bands at 40 k-points) to 2.5 min (bands at 320 k-points) on 16 vCPUs, summing to 4.5 min.", "BoltzTraP2, band interpolation and Boltzmann transport (64 atoms, 6 bands, 48 irreducible k-points): 4 s on 4 vCPUs (AMD EPYC).", "Together these used 73 vCPU-minutes."]}}